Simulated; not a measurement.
{"formula": "Sr2Pt(OH)8", "space_group": "P2_1/c", "property": "point defect", "of": {"defect": "C on O's site", "site_is_one_of": [["O", "4e", 0.0173, 0.1691, 0.8747], ["O", "4e", 0.118, 0.5616, 0.2478], ["O", "4e", 0.3471, 0.0263, 0.2354], ["O", "4e", 0.4423, 0.7298, 0.4725]]}, "method": {"name": "r²SCAN supercell at one k-point, searched from several starting structures in PBEsol, corrected for its size, and set against HSE06's band edges", "program": "VASP 6.6.1, with our DFT code for the band edges and the permittivity, and pydefect 0.10.1 for the correction", "known_error": "Twenty-four acceptors' levels were 0.26 eV from measured ones on average, and mostly too deep; formation energies were 0.5 eV off for Schottky and Frenkel pairs, nearly all in halides, and a like calculation of neutral oxygen vacancies was 0.8 eV off."}, "notes": ["The band edges are HSE06's, by our DFT code, 4.6 eV apart. Aligned by the mean electrostatic potential, HSE06's valence-band top lies 1.00 eV below r²SCAN's, and its conduction-band bottom 0.54 eV above r²SCAN's, whose gap is 3.03 eV with the supercell's settings. These values leave out spin–orbit coupling, which narrows the ground state's gap by 0.02 eV. Unless it is said below, a deep level stays put while those edges move, so its depth changes by that edge's shift.", "Only the nearest neighbours are listed, so longer bonds may be left out.", "The remaining notes are on the crystal's structure and ground state.", "In our tests on compounds of Rh, Ir, Pd, Pt or Au with oxygen or a halogen, the gap in r²SCAN was typically 30 to 50% narrower than HSE06's, which may itself be too wide."], "caution": "Some of these results are doubtful; see the notes after them.", "structure": {"cell": {"a": 5.973, "b": 11.013, "c": 5.987, "beta": 113.07}, "sites": [["Sr", "4e", 0.2726, 0.1277, 0.6049], ["Pt", "2a", 0, 0, 0], ["O", "4e", 0.0173, 0.1691, 0.8747], ["O", "4e", 0.118, 0.5616, 0.2478], ["O", "4e", 0.3471, 0.0263, 0.2354], ["O", "4e", 0.4423, 0.7298, 0.4725], ["H", "4e", 0.1471, 0.6924, 0.734], ["H", "4e", 0.2398, 0.6253, 0.3354], ["H", "4e", 0.3643, 0.7396, 0.0751], ["H", "4e", 0.4106, 0.0872, 0.1586]], "relaxed_in": "r²SCAN", "starting_structure": "a calculated one from the Materials Project"}, "values": {"stable_charges": null, "transition_levels": null, "formation_energy_with_fermi_level_at_valence_band_top_eV": null, "formation_energy_with_fermi_level_in_mid_gap_eV": null}, "ground_state": {"method": "r²SCAN", "program": "our DFT code", "energy_above_hull_meV_per_atom": 0, "magnetic_order": "none"}, "notes_on_the_results": {"notes": ["Charges from 0 to −2 were calculated, in a supercell of 114 atoms whose images lie 10.0 Å apart. There, at one mean-value k-point, away from Γ, VASP relaxed eleven defect structures with PBEsol, and then, with r²SCAN, the best at each charge that the defect held. A relaxation stops, often at its first step in the second functional, once it is predicted to gain under 4 meV more in the first or 8 meV in the second, and that gain is counted. One that runs out of steps may have up to 50 meV left. The size correction (after Kumagai and Oba) uses a static permittivity of 6.8 to 9.0 by axis. Of the four sites that O has, only three were calculated.", "The defect's levels aren't settled, since at a charge of 0 and −1 a run didn't finish or didn't settle.", "The study goes on without counting those runs of the defect, so none of the numbers below is settled. As the Fermi level rises through the gap, the defect's charge goes from 0 to −1. (0/−1) lies 2.57 eV above the valence-band top and 2.00 eV below the conduction-band bottom.", "At a charge of −1, with one unpaired electron and 75% of the atoms' spin on one C, it has 1 H at 1.10 Å, where O had 1 H at 0.98 Å. At a charge of 0, it has 1 H at 1.11 Å, where O had 1 H at 0.98 Å.", "Formation energy, not settled: 7.92 eV with the Fermi level in mid-gap (7.92 eV at the valence-band top and 5.92 eV at the conduction-band bottom), under the conditions of growth that favour the defect most, with chemical potentials, counted from the elements at 0 K, of −2.94 eV for C and −1.32 eV for O, in equilibrium with elemental Pt, solid SrCO₃ from the Materials Project, solid Sr(OH)₂·H₂O from the Materials Project and solid Sr(OH)₂·8H₂O from the Materials Project.", "At a charge of −1 the defect can capture a hole from the valence-band top, which frees 2.57 eV. Its luminescence isn't settled, since its levels aren't, so these numbers are only for information. The atoms then move, by 2.6 amu^½ Å in mass-weighted distance, and give 0.96 eV to phonons, so the emission peaks at 1.61 eV. Of that relaxation, 0.36 eV is the correction for the cell's size, mostly for the ions' polarisation beyond it. The motion and its forces are only those within the cell. By the forces that set off that motion, the phonons' mean energy is 78 meV, and so the Huang–Rhys factor is 12. That makes the band 0.64 eV wide at half its height in the cold, and 0.68 eV at 300 K. The two states' parabolas cross 0.68 eV up, which is the classical barrier to capture without light. Any error in HSE06's gap passes into these energies.", "At a charge of 0, −1 and −2 at least one starting structure didn't settle, or rearranged the whole cell, and is left out. It didn't settle on every site, so a lower one may have been missed. No run was made at a positive charge, since the search stops where PBEsol shows no level of the defect's own for more holes, so such a state isn't ruled out. Not every starting structure settled in the search for a distortion that traps a hole at a charge of −2, so a lower state at a charge of −1 may have been missed.", "These further numbers aren't settled. At a charge of −1 the search for a trapped hole found one that is bound by 3.53 eV, but its level reached the gap's other edge, where this method can't follow it. The distortion that traps the hole costs 0.42 eV, so that its light would peak at 0.62 eV."]}, "run_times": {"this_property": ["Our DFT code, r²SCAN single point (38 atoms, 24 k-points): 15 s on 4 vCPUs (Intel Xeon).", "Our DFT code, HSE06 single point with band energies (38 atoms, 18 k-points, bands at 4 k-points): 2.6 min on 16 vCPUs (Intel Xeon).", "Our DFT code, r²SCAN single point with band energies (38 atoms, 60 k-points, bands at 4 k-points): 21 s on 16 vCPUs (Intel Xeon).", "Our DFT code, r²SCAN DFPT Γ-point phonons, permittivity and Born charges with their ground state (38 atoms, 24 k-points, further k-points of its own for the field's response): 82 s on 16 vCPUs (Intel Xeon).", "pydefect, finite-size charge corrections, 15 runs: 2 to 5 s each on 4 vCPUs, summing to 41 s.", "Its runs, timed or not, include those on the perfect crystal, and any on an element, but not those behind its hull of competing phases."]}}